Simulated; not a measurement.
{"step": "CH3CH2OH* → CH2CH2OH* + H*", "covered_by": "Me-amd*, 4 in the cell, or 2.5 a nm²", "abbreviations": {"Me-amd": "N,N'-dimethylacetamidinate, C4H9N2"}, "face": "Rh(111)", "about": "Part of a network of reactions for the thermal atomic layer deposition of Rh on itself. The slab was cut from the crystal at rev-vdW-DF2's lattice (a = 3.811 Å), and is 6.6 Å thick, with its lowest 50% of atoms held. In rev-vdW-DF2's tests of this slab with Cl, CO and an adatom, a finer k-mesh than the energies' moved an energy of adsorption by up to 0.01 eV (0.6%), a wider cell (where the site was the same) by 0.04 eV (2.1%), and more held layers by 0.06 eV (3.0%), where the percentages are of those energies' mean size. The clean slab has no moment in rev-vdW-DF2, but r²SCAN+rVV10 has a magnetic state that is 3 meV an atom lower, which isn't used.", "method": "Plane-wave PAW DFT in our DFT code. rev-vdW-DF2 made the structures and vibrations, from starts that learned potentials proposed, and r²SCAN+rVV10, optB88-vdW and RPBE are single points on those structures. optB88-vdW is close kin to rev-vdW-DF2, so their agreement shows little. RPBE has no dispersion, so it binds large fragments too weakly, to the slab and to each other. A star marks what is adsorbed. Energies are electronic, with no zero-point energy unless they say so. PET-MAD ran with D3 dispersion. The slab is Rh100, with its lowest 50 atoms held, in a cell of 1.57 nm² by 25 Å, with a dipole correction. Its k-mesh is 2×2 shifted for structures and 3×3 for energies, which are extrapolated from a Gaussian smearing of 0.2 eV. Each energy had a search for lower electronic states. rev-vdW-DF2's also tested for a magnet, and the other methods have spin only where it found one. In a bond or a structure the slab's atoms are marked (s) and the layer's (l), and z is from the slab's highest atom under the layer alone. Atoms count as bonded within 1.22 times the sum of their covalent radii plus 0.1 Å, and hollows of different stacking aren't told apart. Wavenumbers are with the slab held still, so by the reduced mass the stretch of a bond to one of its atoms is too low, by up to about half where that atom is much the lighter. The layer is held still too, so the stretch of a heavy atom's bond to one of its light atoms can be several times too low. The layer's copies are spectators, and whatever the equation names is added to them. Every structure has that same count, which stay whole on the slab but are arranged anew, and its energy is taken against the layer alone, as its own search arranged it, which needn't be the lowest way. What is added can squeeze the spectators into the rest of a small cell, which can cost more than on a wide face at this coverage. Only a metal atom that is added, bare or in a complex, may bond to spectators, and not if one of its ligands is their like. Any other bond to one counts as another species, and so as another step. Whether such a layer would form, or last at a process's temperature, isn't tested here. Each reactant and product is at its lowest found, in a cell of its own with the whole layer.", "the_layer_alone_in_rev-vdW-DF2": {"copies_by_their_bonds": {"N to 1 Rh (×2)": 4}}, "search": "The learned potential PET-MAD began 18 scans and 40 guesses with the bonds half made, tried tops in 64 further arrangements of the spectators, and refined the lowest. DFT tried 3 of its lowest paths, and a lower one may exist. Moves between sites, of the spectators too, are taken to be faster than the step.", "known_errors": ["Against 15 barriers of small molecules on Ru, Rh, Ir and NiAl, derived from measurements (three are those of functionals that match molecular beams, one of them RPBE), the mean absolute error was 0.41 eV (46% of the mean size) in rev-vdW-DF2, 0.50 (55%) in r²SCAN+rVV10, 0.35 (39%) in optB88-vdW and 0.16 (18%) in RPBE. On average rev-vdW-DF2 put the 7 from the gas 0.56 eV (77%) too low, the 5 splittings on the surface 0.29 eV (31%) too low and the 3 recombinations 0.28 eV (22%) too high. In rev-vdW-DF2, 29 differences between them of over 0.2 eV (0.87 on average) were 58% off, and 86% had the right sign. So rev-vdW-DF2 missed our pass mark (0.2 eV and 25%, with differences under 50% off and 85% right in sign). RPBE met it. Trends between faces are barely tested. No measured case had a halogen, a precursor or a large ligand, or was on Mo or a silicide.", "That check is of clean faces. Among spectators only two values were checked, water's binding among O on Ru and CO's barrier to burning among O on Rh (with 0.44 of a layer, against the measured 0.5), and the mean absolute error was 0.18 eV (20% of the mean size) in rev-vdW-DF2, 0.33 (37%) in r²SCAN+rVV10, 0.18 (21%) in optB88-vdW and 0.27 (30%) in RPBE. These are too few for a pass.", "A lower arrangement may exist. A fragment that is no step's reactant has seldom had such a start.", "Of 161 random states and tops on covered faces, a search twice as long from another seed found one lower by over 0.1 eV for 29 (18%), by 1.12 eV at most, and only a higher one for 25. It found one for 1 of the 2 that had none.", "In 14 random cases with no spin in the narrower cells, VASP's r²SCAN+rVV10 gave the saddles' heights over their two ends within 0.008 eV of this program's on average (1.0% of their mean size), and 0.04 eV at worst."], "outcome": "The top is a saddle that was converged on DFT's forces, with a negative curvature along its mode. DFT relaxations from its two sides gave the structures before and after it. Those could stop at 0.05 eV/Å, so either may be a shelf and no true minimum.", "top_above_the_reactants_eV": {"covered": {"rev-vdW-DF2": 0.87, "r²SCAN+rVV10": 0.8, "optB88-vdW": 0.98, "RPBE": 1.11, "range": "0.31 eV, 33% of their mean size (0.18 eV without RPBE)"}, "clean": {"rev-vdW-DF2": 0.64, "r²SCAN+rVV10": 0.59, "optB88-vdW": 0.74, "RPBE": 0.91}}, "top_above_the_free_molecule_eV": {"covered": {"rev-vdW-DF2": 0.05, "r²SCAN+rVV10": -0.14, "optB88-vdW": 0.01, "RPBE": 1.43, "range": "1.57 eV, 385% of their mean size (0.19 eV without RPBE)", "signs": "differ"}, "clean": {"rev-vdW-DF2": -0.12, "r²SCAN+rVV10": -0.36, "optB88-vdW": -0.07, "RPBE": 0.96}}, "top_above_the_products_eV": {"covered": {"rev-vdW-DF2": 0.7, "r²SCAN+rVV10": 0.85, "optB88-vdW": 0.67, "RPBE": 0.34, "range": "0.51 eV, 80% of their mean size (0.18 eV without RPBE)"}, "clean": {"rev-vdW-DF2": 0.68, "r²SCAN+rVV10": 0.74, "optB88-vdW": 0.7, "RPBE": 0.63}}, "reaction_energy_eV": {"covered": {"rev-vdW-DF2": 0.17, "r²SCAN+rVV10": -0.05, "optB88-vdW": 0.3, "RPBE": 0.77, "range": "0.82 eV, 254% of their mean size (0.35 eV without RPBE)", "signs": "differ"}, "clean": {"rev-vdW-DF2": -0.04, "r²SCAN+rVV10": -0.15, "optB88-vdW": 0.05, "RPBE": 0.28}}, "rise_of_the_top_from_the_clean_face_eV": {"rev-vdW-DF2": 0.17, "r²SCAN+rVV10": 0.22, "optB88-vdW": 0.08, "RPBE": 0.48, "range": "0.40 eV, 168% of their mean size (0.14 eV without RPBE)", "signs": "agree"}, "rates": {"about": "By transition-state theory, at kT/h over the highest in free energy of the top and the two sides, with no tunnelling, diffusion or count of equivalent paths. Where two fragments meet, a constant is per site, and is to be multiplied by both coverages. The adsorbate's atoms vibrate harmonically on a rigid slab, with imaginary modes and those under 50 cm⁻¹ raised to that, which understates the entropy of what is loosely bound. They leave out the layer's own vibrations and the entropy of its arrangements.", "°C": [200, 300, 400], "forward": {"rev-vdW-DF2_zero_point_change_to_the_top_eV": -0.16, "rev-vdW-DF2_prefactor_over_the_top_at_300_°C_per_s": "1.0e+12", "log10_rate_constant_per_s": {"rev-vdW-DF2": [4.5, 5.8, 6.8], "r²SCAN+rVV10": [5.2, 6.4, 7.3], "optB88-vdW": [3.3, 4.9, 6.0], "RPBE": [1.8, 3.6, 4.9], "range": [3.4, 2.8, 2.4], "range_without_RPBE": [1.9, 1.5, 1.3]}}, "backward": {"rev-vdW-DF2_zero_point_change_to_the_top_eV": -0.05, "rev-vdW-DF2_prefactor_over_the_top_at_300_°C_per_s": "8.0e+13", "log10_rate_constant_per_s": {"rev-vdW-DF2": [6.8, 8.1, 9.1], "r²SCAN+rVV10": [5.3, 6.9, 8.0], "optB88-vdW": [7.1, 8.4, 9.3], "RPBE": [10.6, 11.3, 11.7], "range": [5.3, 4.4, 3.7], "range_without_RPBE": [1.8, 1.5, 1.3]}}, "from_the_gas": {"about": "Of an ideal gas that is trapped at every collision, and then either leaves or takes this step, on 15 sites a nm². It assumes a free way to where the path begins, which may be a ready hole in the layer, so the real chance may be orders of magnitude lower.", "collisions_per_site_and_s_at_10_Pa": [12000.0, 11000.0, 10000.0], "log10_chance_per_collision_if_the_way_in_is_free": {"rev-vdW-DF2": [-3.5, -3.6, -3.5], "r²SCAN+rVV10": [-1.5, -1.9, -2.1], "optB88-vdW": [-3.1, -3.2, -3.3], "RPBE": [-18.3, -15.7, -13.9], "range": [16.8, 13.8, 11.8], "range_without_RPBE": [2.0, 1.7, 1.4]}}}, "in_rev-vdW-DF2": {"apart": {"CH3CH2OH*": "no bond to the slab", "CH2CH2OH*": "C to 1 Rh; O to 1 Rh", "H*": "H to 3 Rh"}, "along_the_path": {"before": {"eV_against_the_top_on_the_structures_mesh": -0.89, "parting_C1–H3_Å": 1.1, "bonded": "no bond to the slab"}, "top": {"eV_against_the_top_on_the_structures_mesh": 0.0, "parting_C1–H3_Å": 1.55, "bonded": "C to 1 Rh; H to 2 Rh"}, "after": {"eV_against_the_top_on_the_structures_mesh": -0.28, "parting_C1–H3_Å": 2.23, "bonded": "C to 1 Rh; H to 3 Rh"}}, "at_the_top": {"bonds_to_the_slab_Å": {"C1–Rh(s)": [2.26], "H3–Rh(s)": [1.69, 1.88]}, "own_bonds_Å": {"C1–H2": 1.1, "C1–H4": 1.1, "C1–C5": 1.52, "C5–H6": 1.11, "C5–H7": 1.11, "C5–O8": 1.43, "O8–H9": 0.99}, "bader_charge_e": -0.14, "bader_charges_e": {"C1": -0.14, "H2": 0.01, "H3": 0.0, "H4": 0.05, "C5": 0.51, "H6": 0.01, "H7": -0.01, "O8": -1.08, "H9": 0.52}, "work_function_eV": {"the_layer_alone": 3.09, "with_it": 3.22}, "wavenumbers_cm-1": "691i 75 90 129 164 227 309 374 451 473 739 871 929 1027 1058 1121 1188 1327 1349 1380 1417 1510 2855 2895 2956 3034 3294", "to_the_nearest_spectators_Å": ["H4–N(l) 2.34", "H2–H(l) 2.59", "H6–C(l) 2.84"], "structure_Å": "C1 0.00 0.00 2.29; H2 -1.04 0.03 2.65; H3 -0.54 -0.84 1.09; H4 0.42 1.01 2.38; C5 0.80 -1.05 3.03; H6 1.81 -1.16 2.58; H7 0.93 -0.73 4.08; O8 0.15 -2.33 3.12; H9 0.06 -2.67 2.19; Rh(s) 0.34 0.17 0.05; Rh(s) -1.00 -2.18 -0.13; N(l) 1.77 2.89 2.07; H(l) -2.50 1.94 3.59; C(l) 3.64 -3.32 2.69"}}, "notes": ["CH3CH2OH* is bound differently on the clean face (O to 1 Rh), so the two faces' values are of unlike states.", "Some of the clean face's values are from a cell of another width.", "In RPBE the reactant lies above the free molecule at this structure, so barriers and rates from that state mean little there."], "doubts": ["The barrier to getting through the layer from the gas has no estimate here, and may be what limits this step."], "run_times": ["a search for a fragment's layers with the learned potential PET-MAD (220 atoms): 6,507 s on 16 vCPUs (AMD EPYC).", "anneals by molecular dynamics, and relaxations with a learned potential, and not DFT (160 atoms): 91 s on one shared H100.", "relaxations with a learned potential, and not DFT (160 atoms): 2 s on one shared H100.", "rev-vdW-DF2 relaxation of a slab in our DFT code, 4 runs (160 atoms): 304 to 665 s each on 16 vCPUs (AMD EPYC).", "rev-vdW-DF2 single point on a slab in our DFT code, with a search for lower electronic states, 3 runs (160 to 169 atoms): 145 to 2,145 s each on 16 vCPUs (AMD EPYC, Intel Xeon).", "a search for a fragment's poses with the learned potential PET-MAD (109 atoms): 846 s on 16 vCPUs (AMD EPYC).", "a search for a step's saddles with the learned potential PET-MAD, 2 runs (109 to 169 atoms): 491 to 2,324 s each on 16 vCPUs (AMD EPYC, Intel Xeon).", "a search for a fragment's poses among spectators with the learned potential PET-MAD (169 atoms): 914 s on 16 vCPUs (Intel Xeon).", "rev-vdW-DF2 search for a saddle and its ends in our DFT code, with the learned potential PET-MAD choosing the steps (169 atoms): 5,266 s on 16 vCPUs (Intel Xeon).", "r²SCAN+rVV10 single point on a slab in our DFT code, with a search for lower electronic states, 2 runs (160 to 169 atoms): 426 to 682 s each on 16 vCPUs (AMD EPYC, Intel Xeon).", "optB88-vdW single point on a slab in our DFT code, with a search for lower electronic states, 2 runs (160 to 169 atoms): 122 to 123 s each on 16 vCPUs (AMD EPYC).", "RPBE single point on a slab in our DFT code, with a search for lower electronic states, 2 runs (160 to 169 atoms): 175 to 219 s each on 16 vCPUs (AMD EPYC, Intel Xeon).", "rev-vdW-DF2 force constants of an adsorbate by finite differences in our DFT code, 2 runs (169 atoms): 897 to 4,111 s each on 16 vCPUs (AMD EPYC, Intel Xeon)."]}